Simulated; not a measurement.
{"material": "HfC on GaSb(001)", "family": "semiconductors under one contact", "design": {"semiconductor": "GaSb", "face": "(001)", "contact": "HfC"}, "name": "HfC on GaSb(001)", "semiconductor": "GaSb", "semiconductor_face": "(001)", "contact": "HfC", "contact_structure": "rock salt", "contact_space_group": "Fm-3m", "spin": "none, so any magnetic order is left out", "terminating_element": null, "segregated_element": null, "method": "Periodic cells of alternating semiconductor and contact, each with two interfaces and its own orientation of the contact, which takes the strain. The learned potential PET-MAD chose each cell's endings and arrangement. Our DFT code then relaxed all but the semiconductor's middle in r²SCAN (PAW, 480 eV). A barrier joins r²SCAN's Fermi level to the bulk's HSE06 band edges through the electrostatic potential in that middle, with spin–orbit coupling in the valence edge. It and the interface energy are means of the cell's two interfaces. The interface energy is against the bulk semiconductor and the strained contact, whose strain energy is the learned potential's, at the chemical potentials given, which are in the middle of any range that is left free, and against the pure element for any added atoms. That with no reservoir has each cell at the potentials that favour it least, of those that the two crystals allow. A relaxation has settled once its forces are under 0.12 eV/Å and the next step promises under 0.03 eV, or once they are under 0.35 eV/Å and two steps have gained under 0.03 eV.", "check_against_measurements": {"summary": "The calculated electron barriers were compared with 84 published values, for cleanly laid metals and a few silicides on 16 semiconductors, and their difference between two semiconductors under one contact was 0.42 eV off (root mean square), or 0.38 eV without two partly finished cases. Diamond, SiC, GaN and ZnO were then set aside, as their barriers had been 0.6 to 1.2 eV off in separate checks of changing the contact, and on the other eleven it was 0.30 eV off, against 0.58 eV for predicting none, with barriers that were 0.16 eV too low on average, and nearly 0.4 eV on ZnS, ZnTe and CdTe. The difference between two contacts on one III–V crystal was worse than predicting none, and so was that between two nitrides or other such compounds on Si or Ge. On Ge, counting a later comparison, six of the seven contacts that were calculated under 0.35 eV measure 0.49 to 0.60. The ordered alloys, InAs, GaSb, AlSb, AlP, BP, BAs, BeTe, CdSe, the polar faces of CdS, compound contacts on any of these but Si and Ge, hole barriers, interface energies and the effect of changing the face are unchecked.", "properties": {"electron barrier": {"bar": "missed, with an error in a change of 0.42 eV, against a bar of 0.40 and 1.50 for predicting no change, once two partly finished cases are counted", "least_change_taken_as_resolved": "0.45 eV"}}, "failed": {"a barrier's change between two contacts on one III–V crystal": "an error in a change of 0.22 eV, against a bar of 0.40 and 0.17 for predicting no change", "a barrier's change between two nitrides or other such compounds on Si or Ge": "an error in a change of 0.36 eV, against a bar of 0.40 and 0.26 for predicting no change"}}, "notes": ["with one cell, the barrier is that of the arrangement found, and another search could give a different one", "every interface is clean and at 0 K; the search lets the outer 3 to 4 Å of each crystal mix, which for a reactive metal can take up most or all of the contact, as that may be only 11 Å thick", "the search is short and can miss the lowest arrangement, and the barriers have no image lowering or band bending", "the k-mesh is shifted to leave out the zone's centre, so states at a band's very edge aren't sampled; a negative barrier means that the Fermi level lies in the band, and its size is rough", "VASP supplied the band edges' small steps from the k-mesh to the true extrema, and the spin–orbit shift"], "caution": "Some of these results are doubtful; see the notes after them.", "electron_barrier_eV": 0.25, "hole_barrier_eV": 0.29, "hse06_band_gap_eV": 0.54, "interface_energy_J_per_m2": 0.82, "interface_energy_with_no_reservoir_J_per_m2": 1.8, "values_are": "means over the cells", "cells_without_a_result": 0, "barrier_standard_error_eV": 0.14, "barrier_standard_error_is": "from the 0.14 eV by which such a contact's cells usually scatter", "chemical_potentials_against_the_elements_eV": {"Ga": -0.23, "Sb": -0.23, "Hf": -1.14, "C": -1.14}, "cells": [{"contact_face": "(111)", "contact_strains_percent": [3.9, -3.0], "area_angstrom2": 112.8, "formula": "C60Ga45Hf72Sb45", "electron_barrier_eV": 0.25, "hole_barrier_eV": 0.29, "interface_energy_J_per_m2": 0.82, "rough_electron_barriers_at_the_semiconductors_upper_and_lower_faces_from_the_field_in_its_middle_eV": [0.16, 0.34], "depth_of_the_deepest_atom_whose_bonding_differs_from_the_bulks_angstrom": 4.6, "k_mesh": [4, 2, 1], "largest_force_eV_per_angstrom": 0.105, "relaxation_settled": true, "thickest_mixed_layer_angstrom": 0.0, "contact_atoms": 132, "contact_atoms_over_3.6_angstrom_from_the_semiconductors": 108, "structure_from_the_learned_potential": {"lattice_angstrom": [[4.336, 8.672, 0.0], [-8.672, 8.672, 0.0], [-2.651, -0.237, 37.553]], "species": ["Hf", "Hf", "Hf", "Hf", "Hf", "Hf", "Hf", "Hf", "Hf", "Hf", "Hf", "Hf", "C", "C", "C", "C", "C", "C", "C", "C", "C", "C", "C", "C", "Hf", "Hf", "Hf", "Hf", "Hf", "Hf", "Hf", "Hf", "Hf", "Hf", "Hf", "Hf", "Ga", "Ga", "Ga", "Sb", "Sb", "Ga", "Sb", "Sb", "Sb", "Sb", "Sb", "Sb", "Ga", "Ga", "Ga", "Ga", "Ga", "Ga", "Sb", "Sb", "Sb", "Sb", "Sb", "Sb", "Ga", "Ga", "Ga", "Ga", "Ga", "Ga", "Sb", "Sb", "Sb", "Sb", "Sb", "Sb", "Ga", "Ga", "Ga", "Ga", "Ga", "Ga", "Sb", "Sb", "Sb", "Sb", "Sb", "Sb", "Ga", "Ga", "Ga", "Ga", "Ga", "Ga", "Sb", "Sb", "Sb", "Sb", "Sb", "Sb", "Ga", "Ga", "Ga", "Ga", "Ga", "Ga", "Sb", "Sb", "Sb", "Sb", "Sb", "Sb", "Ga", "Ga", "Ga", "Ga", "Ga", "Ga", "Ga", "Sb", "Sb", "Sb", "Sb", "Sb", "Sb", "Ga", "Sb", "Ga", "Ga", "Ga", "Hf", "Hf", "Hf", "Hf", "Hf", "Hf", "Hf", "Hf", "Hf", "Hf", "Hf", "Hf", "C", "C", "C", "C", "C", "C", "C", "C", "C", "C", "C", "C", "Hf", "Hf", "Hf", "Hf", "Hf", "Hf", "Hf", "Hf", "Hf", "Hf", "Hf", "Hf", "C", "C", "C", "C", "C", "C", "C", "C", "C", "C", "C", "C", "Hf", "Hf", "Hf", "Hf", "Hf", "Hf", "Hf", "Hf", "Hf", "Hf", "Hf", "Hf", "C", "C", "C", "C", "C", "C", "C", "C", "C", "C", "C", "C", "Hf", "Hf", "Hf", "Hf", "Hf", "Hf", "Hf", "Hf", "Hf", "Hf", "Hf", "Hf", "C", "C", "C", "C", "C", "C", "C", "C", "C", "C", "C", "C"], "cartesian_positions_angstrom": [[-0.046, 9.694, -15.597], [-3.303, 9.692, -15.593], [-1.498, 6.8, -15.59], [-4.754, 6.8, -15.588], [-2.937, 3.914, -15.587], [1.764, 6.798, -15.572], [3.208, 9.698, -15.569], [-1.855, 12.577, -15.578], [-6.559, 9.695, -15.564], [0.316, 3.913, -15.563], [-3.661, 15.47, -15.558], [-5.104, 12.58, -15.555], [-3.199, 7.759, -14.171], [0.06, 7.759, -14.161], [1.52, 10.654, -14.16], [-4.634, 4.858, -14.158], [-1.736, 10.652, -14.16], [-1.389, 4.881, -14.131], [-6.452, 7.755, -14.121], [3.322, 7.76, -14.112], [-4.996, 10.66, -14.117], [1.869, 4.871, -14.099], [-3.543, 13.526, -14.106], [0.42, 1.989, -14.095], [-1.617, 8.729, -13.032], [1.63, 8.737, -13.006], [-4.858, 8.742, -13.01], [-3.07, 5.859, -13.004], [-0.14, 11.616, -13.008], [0.181, 5.88, -12.973], [-1.267, 2.974, -12.974], [-1.941, 14.484, -12.97], [-3.378, 11.59, -12.967], [-8.116, 8.74, -12.942], [-5.212, 14.521, -12.942], [-6.668, 11.629, -12.937], [-0.098, 9.736, -10.801], [-4.723, 6.927, -10.766], [-3.045, 9.6, -10.706], [-4.917, 12.554, -10.674], [0.254, 4.008, -10.671], [-2.89, 4.026, -10.665], [-3.456, 15.441, -10.637], [1.77, 6.888, -10.612], [-1.688, 6.909, -10.604], [2.872, 9.861, -10.572], [-1.586, 12.382, -10.53], [-6.412, 9.694, -10.525], [-4.242, 8.652, -8.734], [-8.504, 8.766, -8.615], [0.04, 8.682, -8.576], [-4.026, 4.254, -8.458], [0.912, 4.329, -8.096], [-5.264, 12.957, -8.052], [0.03, 2.165, -6.872], [0.008, 6.544, -6.935], [0.011, 10.807, -6.885], [-4.309, 6.511, -6.999], [-4.374, 10.738, -6.912], [-4.368, 15.225, -6.954], [-2.168, 15.176, -5.366], [-6.504, 10.84, -5.366], [2.168, 6.504, -5.366], [2.168, 10.84, -5.366], [-2.168, 6.504, -5.366], [-2.168, 10.84, -5.366], [-6.504, 8.672, -3.833], [-6.504, 13.008, -3.833], [2.168, 8.672, -3.833], [-2.168, 4.336, -3.833], [-2.168, 8.672, -3.833], [-2.168, 13.008, -3.833], [0.0, 13.008, -2.3], [-4.336, 8.672, -2.3], [-4.336, 13.008, -2.3], [4.336, 8.672, -2.3], [0.0, 4.336, -2.3], [0.0, 8.672, -2.3], [-4.336, 6.504, -0.766], [-4.336, 10.84, -0.766], [-4.336, 15.176, -0.766], [0.0, 2.168, -0.766], [0.0, 6.504, -0.766], [0.0, 10.84, -0.766], [2.168, 10.84, 0.766], [-2.168, 6.504, 0.766], [-2.168, 10.84, 0.766], [-2.168, 15.176, 0.766], [-6.504, 10.84, 0.766], [2.168, 6.504, 0.766], [-2.168, 4.336, 2.3], [-2.168, 8.672, 2.3], [-2.168, 13.008, 2.3], [-6.504, 8.672, 2.3], [-6.504, 13.008, 2.3], [2.168, 8.672, 2.3], [4.336, 8.672, 3.833], [0.0, 4.336, 3.833], [0.0, 8.672, 3.833], [0.0, 13.008, 3.833], [-4.336, 8.672, 3.833], [-4.336, 13.008, 3.833], [0.0, 2.168, 5.366], [0.0, 6.504, 5.366], [0.0, 10.84, 5.366], [-4.336, 6.504, 5.366], [-4.336, 10.84, 5.366], [-4.336, 15.176, 5.366], [-2.193, 15.138, 6.945], [-6.501, 10.978, 6.956], [2.164, 6.501, 6.824], [2.153, 10.652, 7.004], [-2.125, 6.575, 7.015], [-2.167, 10.798, 7.047], [-2.689, 9.298, 9.066], [3.728, 9.181, 9.049], [0.809, 3.787, 9.044], [0.344, 9.194, 9.06], [-4.583, 12.569, 9.073], [-2.535, 3.738, 9.059], [-5.973, 9.311, 9.05], [-1.692, 12.21, 9.111], [-4.247, 6.589, 9.159], [-1.073, 6.624, 9.245], [-2.976, 14.972, 9.242], [2.172, 6.496, 9.223], [-7.728, 10.38, 11.398], [-4.445, 10.391, 11.407], [2.026, 10.353, 11.411], [-4.146, 4.588, 11.429], [-0.873, 4.604, 11.435], [-1.216, 10.352, 11.45], [-4.828, 16.129, 11.447], [-6.285, 13.275, 11.462], [-2.682, 7.496, 11.485], [0.569, 7.462, 11.475], [-5.926, 7.476, 11.483], [-3.024, 13.262, 11.5], [-0.725, 2.669, 12.562], [-6.136, 11.337, 12.567], [0.367, 11.335, 12.584], [2.174, 8.445, 12.587], [-7.596, 8.465, 12.59], [-2.546, 5.549, 12.596], [-4.345, 8.472, 12.604], [-2.886, 11.336, 12.617], [0.708, 5.55, 12.616], [-4.698, 14.231, 12.624], [-1.08, 8.454, 12.625], [-1.438, 14.237, 12.633], [-2.421, 3.629, 14.029], [-0.608, 0.74, 14.025], [-6.03, 9.423, 14.03], [0.828, 3.629, 14.034], [0.478, 9.411, 14.042], [-2.78, 9.421, 14.048], [-4.587, 12.297, 14.046], [-1.33, 12.298, 14.051], [-4.224, 6.518, 14.054], [2.278, 6.521, 14.051], [-0.979, 6.517, 14.054], [-3.142, 15.196, 14.063], [-4.079, 4.602, 15.322], [2.063, 10.385, 15.313], [-4.807, 16.17, 15.321], [-3.0, 13.274, 15.326], [-1.188, 10.384, 15.324], [0.614, 7.494, 15.323], [-6.256, 13.273, 15.319], [-4.447, 10.386, 15.322], [-2.638, 7.495, 15.328], [-0.832, 4.598, 15.318], [-7.698, 10.386, 15.312], [-5.89, 7.499, 15.324], [-2.873, 11.355, 16.686], [-1.064, 8.463, 16.686], [0.738, 5.57, 16.687], [-6.13, 11.354, 16.683], [-4.319, 8.463, 16.684], [-2.51, 5.57, 16.688], [-0.706, 2.681, 16.68], [-7.572, 8.466, 16.682], [-1.428, 14.244, 16.688], [0.383, 11.353, 16.683], [2.186, 8.464, 16.683], [-4.684, 14.242, 16.688], [-1.292, 12.322, 18.009], [0.516, 9.432, 18.011], [2.317, 6.54, 18.011], [-4.55, 12.322, 18.008], [-2.738, 9.432, 18.009], [-0.931, 6.539, 18.013], [0.871, 3.649, 18.011], [-5.995, 9.433, 18.008], [-4.184, 6.54, 18.009], [-2.376, 3.648, 18.012], [-0.573, 0.76, 18.01], [-3.104, 15.213, 18.008], [-4.412, 10.406, 19.33], [-2.601, 7.513, 19.334], [-0.796, 4.621, 19.344], [-7.668, 10.406, 19.339], [-5.859, 7.514, 19.33], [-4.046, 4.622, 19.335], [2.094, 10.406, 19.34], [-4.777, 16.187, 19.338], [-2.968, 13.295, 19.333], [-1.154, 10.405, 19.333], [0.65, 7.514, 19.342], [-6.222, 13.295, 19.342], [-2.841, 11.37, 20.688], [-1.028, 8.476, 20.698], [0.772, 5.584, 20.709], [-6.099, 11.37, 20.698], [-4.288, 8.479, 20.686], [-2.477, 5.585, 20.701], [-0.674, 2.696, 20.711], [-7.546, 8.48, 20.696], [-1.4, 14.26, 20.689], [0.417, 11.37, 20.7], [2.218, 8.477, 20.708], [-4.655, 14.258, 20.698]]}, "structure_relaxed_in_r2scan": {"lattice_angstrom": [[4.336, 8.672, 0.0], [-8.672, 8.672, 0.0], [-2.673, -0.231, 37.549]], "species": ["Hf", "Hf", "Hf", "Hf", "Hf", "Hf", "Hf", "Hf", "Hf", "Hf", "Hf", "Hf", "C", "C", "C", "C", "C", "C", "C", "C", "C", "C", "C", "C", "Hf", "Hf", "Hf", "Hf", "Hf", "Hf", "Hf", "Hf", "Hf", "Hf", "Hf", "Hf", "Ga", "Ga", "Ga", "Sb", "Sb", "Ga", "Sb", "Sb", "Sb", "Sb", "Sb", "Sb", "Ga", "Ga", "Ga", "Ga", "Ga", "Ga", "Sb", "Sb", "Sb", "Sb", "Sb", "Sb", "Ga", "Ga", "Ga", "Ga", "Ga", "Ga", "Sb", "Sb", "Sb", "Sb", "Sb", "Sb", "Ga", "Ga", "Ga", "Ga", "Ga", "Ga", "Sb", "Sb", "Sb", "Sb", "Sb", "Sb", "Ga", "Ga", "Ga", "Ga", "Ga", "Ga", "Sb", "Sb", "Sb", "Sb", "Sb", "Sb", "Ga", "Ga", "Ga", "Ga", "Ga", "Ga", "Sb", "Sb", "Sb", "Sb", "Sb", "Sb", "Ga", "Ga", "Ga", "Ga", "Ga", "Ga", "Ga", "Sb", "Sb", "Sb", "Sb", "Sb", "Sb", "Ga", "Sb", "Ga", "Ga", "Ga", "Hf", "Hf", "Hf", "Hf", "Hf", "Hf", "Hf", "Hf", "Hf", "Hf", "Hf", "Hf", "C", "C", "C", "C", "C", "C", "C", "C", "C", "C", "C", "C", "Hf", "Hf", "Hf", "Hf", "Hf", "Hf", "Hf", "Hf", "Hf", "Hf", "Hf", "Hf", "C", "C", "C", "C", "C", "C", "C", "C", "C", "C", "C", "C", "Hf", "Hf", "Hf", "Hf", "Hf", "Hf", "Hf", "Hf", "Hf", "Hf", "Hf", "Hf", "C", "C", "C", "C", "C", "C", "C", "C", "C", "C", "C", "C", "Hf", "Hf", "Hf", "Hf", "Hf", "Hf", "Hf", "Hf", "Hf", "Hf", "Hf", "Hf", "C", "C", "C", "C", "C", "C", "C", "C", "C", "C", "C", "C"], "cartesian_positions_angstrom": [[-0.042, 9.68, -15.612], [-3.305, 9.688, -15.615], [-1.493, 6.79, -15.611], [-4.748, 6.789, -15.62], [-2.937, 3.899, -15.598], [1.762, 6.786, -15.584], [3.214, 9.687, -15.583], [-1.858, 12.568, -15.599], [-6.56, 9.692, -15.581], [0.317, 3.902, -15.575], [-3.662, 15.461, -15.583], [-5.109, 12.571, -15.57], [-3.199, 7.755, -14.189], [0.055, 7.751, -14.169], [1.518, 10.644, -14.153], [-4.635, 4.84, -14.175], [-1.731, 10.641, -14.148], [-1.393, 4.867, -14.141], [-6.452, 7.752, -14.132], [3.319, 7.754, -14.126], [-4.998, 10.647, -14.121], [1.863, 4.866, -14.101], [-3.54, 13.516, -14.127], [0.415, 1.98, -14.104], [-1.616, 8.711, -13.026], [1.631, 8.726, -13.01], [-4.849, 8.717, -13.021], [-3.085, 5.859, -13.016], [-0.141, 11.612, -12.996], [0.169, 5.87, -12.967], [-1.259, 2.964, -12.967], [-1.936, 14.476, -12.991], [-3.383, 11.58, -12.959], [-8.111, 8.724, -12.949], [-5.21, 14.511, -12.958], [-6.668, 11.619, -12.927], [-0.101, 9.648, -10.782], [-4.737, 6.85, -10.809], [-3.043, 9.576, -10.716], [-4.91, 12.567, -10.691], [0.215, 4.02, -10.672], [-2.954, 4.149, -10.723], [-3.402, 15.412, -10.634], [1.772, 6.897, -10.648], [-1.75, 6.906, -10.61], [2.908, 9.807, -10.603], [-1.551, 12.294, -10.541], [-6.371, 9.628, -10.548], [-4.071, 8.64, -8.667], [-8.502, 8.761, -8.584], [-0.034, 8.759, -8.486], [-3.939, 4.275, -8.457], [0.905, 4.355, -8.093], [-5.279, 12.956, -8.056], [0.021, 2.184, -6.876], [0.002, 6.57, -6.937], [0.009, 10.863, -6.856], [-4.308, 6.507, -6.991], [-4.366, 10.752, -6.908], [-4.362, 15.211, -6.95], [-2.168, 15.176, -5.366], [-6.504, 10.84, -5.366], [2.168, 6.504, -5.366], [2.168, 10.84, -5.366], [-2.168, 6.504, -5.366], [-2.168, 10.84, -5.366], [-6.504, 8.672, -3.833], [-6.504, 13.008, -3.833], [2.168, 8.672, -3.833], [-2.168, 4.336, -3.833], [-2.168, 8.672, -3.833], [-2.168, 13.008, -3.833], [0.0, 13.008, -2.3], [-4.336, 8.672, -2.3], [-4.336, 13.008, -2.3], [4.336, 8.672, -2.3], [0.0, 4.336, -2.3], [0.0, 8.672, -2.3], [-4.336, 6.504, -0.766], [-4.336, 10.84, -0.766], [-4.336, 15.176, -0.766], [0.0, 2.168, -0.766], [0.0, 6.504, -0.766], [0.0, 10.84, -0.766], [2.168, 10.84, 0.766], [-2.168, 6.504, 0.766], [-2.168, 10.84, 0.766], [-2.168, 15.176, 0.766], [-6.504, 10.84, 0.766], [2.168, 6.504, 0.766], [-2.168, 4.336, 2.3], [-2.168, 8.672, 2.3], [-2.168, 13.008, 2.3], [-6.504, 8.672, 2.3], [-6.504, 13.008, 2.3], [2.168, 8.672, 2.3], [4.336, 8.672, 3.833], [0.0, 4.336, 3.833], [0.0, 8.672, 3.833], [0.0, 13.008, 3.833], [-4.336, 8.672, 3.833], [-4.336, 13.008, 3.833], [0.0, 2.168, 5.366], [0.0, 6.504, 5.366], [0.0, 10.84, 5.366], [-4.336, 6.504, 5.366], [-4.336, 10.84, 5.366], [-4.336, 15.176, 5.366], [-2.202, 14.981, 6.931], [-6.504, 10.947, 6.949], [2.167, 6.49, 6.848], [2.16, 10.712, 7.014], [-2.117, 6.596, 6.964], [-2.17, 10.828, 7.038], [-2.694, 9.37, 9.096], [3.699, 9.19, 9.058], [0.831, 3.772, 9.078], [0.312, 9.2, 9.07], [-4.571, 12.529, 9.085], [-2.614, 3.79, 9.061], [-5.916, 9.3, 9.058], [-1.603, 12.24, 9.133], [-4.26, 6.654, 9.171], [-1.182, 6.594, 9.245], [-2.972, 14.994, 9.25], [2.195, 6.466, 9.25], [-7.722, 10.376, 11.386], [-4.441, 10.393, 11.399], [2.026, 10.362, 11.407], [-4.14, 4.606, 11.413], [-0.874, 4.612, 11.414], [-1.217, 10.366, 11.444], [-4.831, 16.132, 11.43], [-6.279, 13.28, 11.454], [-2.675, 7.507, 11.502], [0.575, 7.463, 11.443], [-5.919, 7.474, 11.49], [-3.015, 13.256, 11.474], [-0.723, 2.672, 12.553], [-6.136, 11.344, 12.569], [0.372, 11.345, 12.572], [2.171, 8.454, 12.586], [-7.595, 8.468, 12.585], [-2.543, 5.562, 12.598], [-4.337, 8.479, 12.61], [-2.886, 11.348, 12.617], [0.713, 5.556, 12.606], [-4.692, 14.236, 12.615], [-1.073, 8.466, 12.617], [-1.443, 14.246, 12.631], [-2.416, 3.634, 14.036], [-0.606, 0.745, 14.032], [-6.032, 9.428, 14.04], [0.83, 3.634, 14.035], [0.485, 9.415, 14.046], [-2.779, 9.428, 14.064], [-4.587, 12.306, 14.05], [-1.328, 12.307, 14.054], [-4.223, 6.522, 14.066], [2.279, 6.527, 14.057], [-0.972, 6.522, 14.062], [-3.141, 15.198, 14.061], [-4.08, 4.607, 15.318], [2.062, 10.395, 15.31], [-4.809, 16.176, 15.313], [-3.0, 13.28, 15.321], [-1.188, 10.392, 15.319], [0.614, 7.497, 15.318], [-6.256, 13.279, 15.313], [-4.447, 10.39, 15.317], [-2.634, 7.499, 15.326], [-0.833, 4.604, 15.313], [-7.7, 10.391, 15.307], [-5.893, 7.504, 15.322], [-2.877, 11.358, 16.684], [-1.069, 8.466, 16.682], [0.734, 5.572, 16.684], [-6.135, 11.357, 16.679], [-4.327, 8.467, 16.679], [-2.516, 5.573, 16.683], [-0.712, 2.684, 16.677], [-7.577, 8.466, 16.678], [-1.436, 14.247, 16.687], [0.377, 11.356, 16.68], [2.18, 8.466, 16.682], [-4.691, 14.246, 16.684], [-1.302, 12.325, 18.003], [0.507, 9.434, 18.006], [2.308, 6.544, 18.003], [-4.558, 12.325, 18.0], [-2.747, 9.435, 18.004], [-0.942, 6.542, 18.009], [0.862, 3.653, 18.004], [-6.003, 9.436, 18.001], [-4.192, 6.543, 18.004], [-2.384, 3.651, 18.006], [-0.582, 0.764, 18.003], [-3.111, 15.216, 18.0], [-4.423, 10.402, 19.317], [-2.612, 7.51, 19.319], [-0.81, 4.62, 19.33], [-7.682, 10.405, 19.324], [-5.871, 7.513, 19.317], [-4.061, 4.619, 19.324], [2.081, 10.403, 19.329], [-4.79, 16.187, 19.326], [-2.981, 13.291, 19.319], [-1.167, 10.401, 19.322], [0.636, 7.51, 19.33], [-6.237, 13.292, 19.328], [-2.86, 11.368, 20.681], [-1.048, 8.479, 20.693], [0.755, 5.585, 20.7], [-6.118, 11.369, 20.69], [-4.306, 8.483, 20.68], [-2.495, 5.584, 20.694], [-0.694, 2.698, 20.702], [-7.563, 8.482, 20.686], [-1.417, 14.259, 20.679], [0.397, 11.37, 20.693], [2.2, 8.478, 20.698], [-4.672, 14.258, 20.687]]}}], "notes_on_the_results": {"notes": ["at electron barriers under 0.20 eV the Fermi level is inside r²SCAN's own conduction band, whose electrons may hold the barrier up", "the search could add or remove atoms at the chemical potentials given, as if from a reservoir, and the interface energy includes what that gained; had the two crystals been their only source, with pure elements left over, the same cells would give 1.80 J/m², or less if those elements reacted in turn", "the calculated gap is 0.2 to 0.4 eV narrower than the measured one"]}, "run_times": ["structure search with the learned potential PET-MAD, 6 runs (77 to 222 atoms): 379 to 1,056 s each on 16 vCPUs (AMD EPYC, Intel Xeon).", "r²SCAN relaxation in our DFT code (222 atoms): 670 s on 60 vCPUs (Intel Xeon).", "r²SCAN single point in our DFT code (222 atoms): 827 s on 60 vCPUs (AMD EPYC)."]}